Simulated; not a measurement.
{"formula": "Cr23C6", "space_group": "Fm-3m", "property": "electric field gradients and quadrupole couplings", "method": {"name": "r²SCAN", "program": "dft", "known_error": "In our tests on 74 crystals, none a known magnet or with a U, 83 quadrupole couplings lay typically 10% from the measured ones, but small ones can be far off, and in four salts with nearly degenerate d orbitals Fe's Mössbauer splittings were mostly 1.6 to 3 times too large."}, "notes": ["The gradients are for atoms at rest. Vzz is the tensor's principal value of largest size. A coupling is the size of eQVzz/h, for the isotope's tabulated quadrupole moment Q (Stone, IAEA, INDC(NDS)-0833, 2021). A site's number counts its element's sites in the structure's order.", "The remaining notes are on the crystal's structure and ground state.", "r²SCAN puts the magnetic metals Cr, Fe and Co too low in energy beside many of their compounds, so one that has been made can seem unstable, most of all where that element is among its competing phases.", "r²SCAN can give a metal moments that are too large, or that the real one lacks, and can choose the wrong order."], "caution": "Some of these results are doubtful; see the notes after them.", "values": {"sites": {"Cr1": {"Vzz_1e21_V_per_m2": -0.92, "asymmetry": 0.64, "Vzz_axis": "towards a neighbouring Cr", "isotope": "53Cr", "quadrupole_coupling_size_MHz": 3.35, "highest_NQR_line_MHz": 1.79}, "Cr2": {"Vzz_1e21_V_per_m2": -0.32, "asymmetry": 0.84, "isotope": "53Cr", "quadrupole_coupling_size_MHz": 1.16, "highest_NQR_line_MHz": 0.644}, "Cr3": {"Vzz_1e21_V_per_m2": 2.36, "asymmetry": 0.21, "isotope": "53Cr", "quadrupole_coupling_size_MHz": 8.56, "highest_NQR_line_MHz": 4.31}, "Cr4": {"Vzz_1e21_V_per_m2": -1.72, "asymmetry": 0.39, "isotope": "53Cr", "quadrupole_coupling_size_MHz": 6.25, "highest_NQR_line_MHz": 3.2}, "C": {"Vzz_1e21_V_per_m2": 0.49, "asymmetry": 0.32}}}, "structure": {"cell": {"a": 10.715}, "sites": [["Cr", "4a", 0, 0, 0], ["Cr", "8c", 0.25, 0.25, 0.25], ["Cr", "32f", 0.3824, 0.3824, 0.3824], ["Cr", "48h", 0, 0.17, 0.17], ["C", "24e", 0.2733, 0, 0]], "relaxed_in": "r²SCAN", "starting_structure": "a measured one from the Crystallography Open Database"}, "ground_state": {"method": "r²SCAN", "program": "dft", "energy_above_hull_meV_per_atom": 95, "magnetic_order": "ferrimagnetic", "kind_of_order_is_decided_in_this_method": false}, "notes_on_the_results": {"notes": ["By Löwdin's projections, Cr1's d orbitals hold 5.02 electrons, and dxy + dx²−y² − (dxz + dyz)/2 − dz² is −0.04, with z along the axis of Vzz; Cr3's d orbitals hold 5.07 electrons, and dxy + dx²−y² − (dxz + dyz)/2 − dz² is −0.11, with z along the axis of Vzz; Cr4's d orbitals hold 5.13 electrons, and dxy + dx²−y² − (dxz + dyz)/2 − dz² is +0.10, with z along the axis of Vzz. These counts move charge from anions to cations, so they compare only between sites with like neighbours, and to about 0.03 electron. A positive imbalance makes Vzz more positive, but uneven p orbitals, which aren't counted, often outweigh it.", "The structure's symmetry would allow no gradient at Cr1 and Cr2, but the magnetic order, or a distortion too slight to be shown, breaks that symmetry.", "At C, a coarser mesh of k-points may change the gradient by up to a quarter, or by 0.04 × 10²¹ V/m² where it is small.", "The gradients are those of the magnetic state, whose order, uneven filling of the orbitals or slight distortion can give a site a gradient or an asymmetry that the structure's symmetry forbids. Where it makes a site's atoms differ, the largest is given. Vzz runs from −0.32 to +0.24 at Cr2, from +1.53 to +2.36 at Cr3, from −1.72 to +1.45 at Cr4 and from +0.41 to +0.49 at C. An NQR line leaves out the hyperfine field of that order, which would split it.", "Where the asymmetry is near 1, Vzz's sign and axis say little.", "The remaining notes are on the crystal's structure and ground state.", "The magnetic order is undecided, since most of the net moment is that of Cr spins, alone or in chains or layers, on which the other spins' couplings largely cancel, and no order was obtained that differs only in that these alternate.", "In its magnetic order, a distortion strains the crystal by up to 0.3% and shifts atoms by up to 0.07 Å, which is averaged out in the structure that is given."]}, "run_times": {"this_property": ["r²SCAN single point with electric field gradients, 2 runs (29 atoms, spin-polarised): 5.8 min (6×6×6 k-mesh) and 18 min (7×7×7 k-mesh) on 16 vCPUs (AMD EPYC).", "r²SCAN single point (29 atoms, 7×7×7 k-mesh, spin-polarised): 43 min on 16 vCPUs (AMD EPYC).", "Together these used 18 vCPU-hours."]}}